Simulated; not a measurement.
{"formula": "CeUBr2Cl4", "space_group": "Pm", "property": "magnetic ordering temperature, exchange couplings and magnons", "method": {"name": "r²SCAN+U (U = 1 eV on Ce and 1 eV on uranium) fit to collinear orders' energies, with a classical Monte Carlo", "program": "The DFT code and UppASD 6.0.2", "known_error": "Our tests had too few crystals with such spins to give its error."}, "notes": ["These values belong to the calculated collinear order, which may well not be the real one, and another order would have others.", "The couplings are from the energies of collinear orders, with the relaxed crystal held. 45 runs were made, in cells of up to 32 atoms. The k-meshes have 24 to 96 points.", "The Curie–Weiss temperature is much rougher than an ordering temperature, and can have the wrong sign where couplings compete.", "With a U the couplings and magnons may still be too strong. Classical spins order too low, which can hide that in the temperature.", "The remaining notes are on the crystal's structure and ground state.", "The ground state's moments on uranium are the spins alone, without the orbital moments that spin–orbit coupling brings. The real moments on uranium, and their order, may be quite different, or they may vanish.", "In our tests on UO₂, CeO₂ and CeF₃, the gap in r²SCAN+U was about 1 to 3 eV too narrow (against the measured gaps in Chen and Kaltsoyannis, J. Phys. Chem. C 126, 11426, 2022; Lukens et al., Chemical Science, 2023; and Itoh et al., Journal of Luminescence, 2009).", "With spin–orbit coupling a gap in r²SCAN+U is usually too narrow, so it needn't be nearer the real one than the gap without.", "r²SCAN+U can choose the wrong magnetic order, or give one to a crystal that really has none."], "caution": "Some of these results are doubtful; see the notes after them.", "values": {"neel_temperature_K": null}, "structure": {"cell": {"a": 7.446, "b": 4.367, "c": 7.7, "beta": 117.05}, "sites": [["Ce", "1a", 0, 0, 0], ["U", "1b", 0.344, 0.5, 0.6736], ["Br", "1a", 0.3863, 0, 0.4122], ["Br", "1b", 0.9542, 0.5, 0.2581], ["Cl", "1a", 0.0708, 0, 0.6509], ["Cl", "1a", 0.5731, 0, 0.9336], ["Cl", "1b", 0.2693, 0.5, 0.0201], ["Cl", "1b", 0.7654, 0.5, 0.7393]], "relaxed_in": "r²SCAN+U (U = 1 eV on Ce and 1 eV on uranium)", "starting_structure": "a calculated one from the Open Quantum Materials Database"}, "ground_state": {"method": "r²SCAN+U", "program": "dft", "energy_above_hull_meV_per_atom": 0, "magnetic_order": "antiferromagnetic", "kind_of_order_is_decided_in_this_method": false}, "notes_on_the_results": {"notes": ["The fit is too poor for any of the figures below to be given as a value. Such a misfit comes from couplings of more than two spins, from orbitals that are filled differently in different orders, or from longer couplings than could be fitted.", "They are fitted to E = −Σ J e·e over pairs of unit vectors, so a positive J favours parallel spins. There are 7 couplings, out to 7.4 Å, which take in those of longer bonds. Of the couplings, 5 are too small to tell from none, and taken as none. The model lacks a coupling between spins two steps apart along a row of neighbours, at 8.7 Å. The fit misses the energies by 0.80 meV per spin, where those energies span 6.2 meV per spin. The spins are Ce 1.0 and U 3.0 μB, by the orders' net moments. Spin–orbit coupling is left out, and the functional describes the f moments of Ce and U badly, so what follows may be far from the truth.", "The chief couplings in meV, each with the first atom's number of such neighbours and how their spins lie: U–U −1.32 (2 at 4.37 Å, opposed); Ce–U +0.89 (2 at 4.85 Å, half opposed).", "All of one atom's couplings add up to: Ce 0.00, U +2.64 meV. In such a sum each counts as positive where it favours this order. In the model, parallel spins lie 0.43 meV per spin above this order, with the structure held.", "Cooled in UppASD, the model ends in a spiral or canted state, 0.15 meV per spin below this order. That gain is 18.5% of the cooled state's energy. In that state the Ce–U pairs at 4.85 Å that are opposed in this order have a mean cosine of +0.34, and the Ce–U pairs at 4.85 Å that are parallel in this order have a mean cosine of +0.34. The gain is under twice what the fit misses its own energies by, so it doesn't show which state is really lower.", "In a classical Monte Carlo (UppASD) it is disordered even at a twenty-fifth of the 10 K of mean field, so no ordering temperature or magnons are given. Its couplings of over a twentieth of the strongest join the spins only into chains. The Curie–Weiss temperature is −5.1 K for these classical spins.", "With the same couplings, quantum spins that all had one S would have mean-field and Curie–Weiss temperatures (S + 1)/S times as large as these classical ones. But the model's moments differ in size, and if the real spins do too, no such factor holds.", "The remaining notes are on the crystal's structure and ground state.", "The magnetic order is undecided, since the lowest states are too close to rank with confidence.", "The gap depends on the order: in r²SCAN+U and on the same k-points, another state, with a net moment of 4.0 μB per formula unit, has a gap that is 0.06 eV narrower."]}, "run_times": {"this_property": ["r²SCAN+U single point, 43 runs (spin-polarised): from 46 s (16 atoms, 48 k-points) to 28 min (32 atoms, 32 k-points) on 16 vCPUs, summing to 5.2 h.", "r²SCAN+U single point, 2 runs (8 atoms, 96 k-points, spin-polarised): 5.3 to 11 min each on 4 vCPUs (Intel Xeon).", "r²SCAN+U single point, with its SCF unconverged, 2 runs (32 atoms, 24 k-points, spin-polarised): 12 to 13 min each on 16 vCPUs (Intel Xeon).", "UppASD, classical Heisenberg Monte Carlo temperature scan with the model's ground state (4 spins and 6 couplings per cell, supercells of some thousands of spins): 17 s on 16 vCPUs (Intel Xeon).", "Together these used 91 vCPU-hours."]}}